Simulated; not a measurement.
{"title": "HCl breaking the Sn–N back bond of (*N)₂SnF₂, on β-Si₃N₄(0001) with 6.0 NH₂ and 6.0 NH per nm² (after 1 HF)", "sort": "cleavage of a back bond", "process": "chemical etching, by neutral molecules or atoms in a vacuum, with no ions, light or solvent", "equation": "(*N)₂SnF₂ + HCl(g) → (*N)SnClF₂ + *NH", "notation": "A star marks an atom that is bound to the rest of the solid, a dot a dangling bond, and (g) one molecule or atom in the gas.", "surface": "β-Si₃N₄(0001) with 6.0 NH₂ and 6.0 NH per nm². Sn took the place of the reacting Si atom. On the reacting Sn atom, F took the place of NH₂. The surface had already been through (*N)₂(*NH)SnF + HF(g) → (*N)₂SnF₂···*NH₂. Each earlier step gave the lowest such product that a search found, whatever its barrier. The reacting atom also has a dative bond to *NH₂, which the step's equation leaves out.", "molecules": ["HCl, hydrogen chloride"], "series": [{"series": "A molecule breaks one of a surface atom's bonds (the proton's relay: none; the surface: β-Si₃N₄(0001) with 6.0 NH₂ and 6.0 NH per nm²; the site: 1; the bond: to *N (a back bond); the atom's end groups: F₂; the atom's bonds to the solid: 2; the earlier steps: 1 × HF; the reacting element: Sn)", "what_changes": "the etchant", "here": "HCl"}, {"series": "A molecule breaks one of a surface atom's bonds (the etchant: HCl; the proton's relay: none; the surface: β-Si₃N₄(0001) with 6.0 NH₂ and 6.0 NH per nm²; the site: 1; the bond: to *N (a back bond); the atom's end groups: F₂; the atom's bonds to the solid: 2; the earlier steps: 1 × HF)", "what_changes": "the reacting element", "here": "Sn"}, {"series": "A molecule breaks one of a surface atom's bonds (the etchant: HCl; the proton's relay: none; the surface: β-Si₃N₄(0001) with 6.0 NH₂ and 6.0 NH per nm²; the site: 1; the atom's end groups at first: F; the reacting element: Sn; the kind of bond: one to the solid; the earlier steps' gas: HF)", "what_changes": "the number of earlier steps on that atom", "here": "1, (*N)₂SnF₂, bond to *N (a back bond)"}], "method": {"slab": "The slab was cut from the bulk crystal, with five atomic planes. Its lowest layers are held at the bulk's places, and their cut bonds are capped with H. Its top was annealed with the learned potential PET-MAD-S 1.6, and r²SCAN+rVV10 then chose among several forms. For this record DFT relaxed all but the 60 held atoms of the slab's 159 (SnSi₄₄N₆₈H₄₄F₂), in a periodic cell of 13.16 by 13.16 Å at 120° (1.50 nm²) that is 25 Å high. The cell's sides and the held atoms' places were set beforehand, with our DFT code, another plane-wave PAW code.", "dft": "Plane-wave PAW DFT in VASP 6.6.1, with a cutoff of 500 eV, the Γ point alone, Gaussian smearing of 0.01 eV and a dipole correction. Each gas is one molecule in a box, at the same cutoff. The PAW datasets are VASP's Cl_h, F_GW_new, H_GW, N_GW_new, Si and Sn_d, whose projectors are applied in real space on slabs. Structures were converged on r²SCAN+rVV10's own forces, to 0.03 eV/Å unless a doubt says otherwise, by our optimiser, in which a learned potential only chooses the next point. Each energy is then a single point from a fresh start, with its total moment held at a whole number. Where a closed shell on a slab had orbitals that polarise easily, or a narrow gap, a start with opposed moments was tried too, and a triplet if that won, if the gap was narrow or, in r²SCAN+rVV10, if one atom had filled and empty levels close together. A molecule with a small gap was tried at other total moments. Other methods began from r²SCAN+rVV10's moments, and on a slab kept an open shell's total. The lowest state is given, and that search can miss a lower one. The values in HSE06-D3(BJ), rev-vdW-DF2 and RPBE are such single points on r²SCAN+rVV10's structures, and not those methods' own minima or saddles. RPBE has no dispersion term, so can put a state that dispersion binds, as it does a large adsorbed molecule, far too high. Short launches in RPBE start each run, seed its spins, and print the charges of r²SCAN+rVV10's orbitals, which they then hold still. Their energies and forces, of which VASP can warn, aren't used. HSE06's exact exchange is on VASP's coarser grid (PRECFOCK = Fast), which by an estimate puts about 1% of such cases off by 0.02 to 0.05 eV, or over 10% of a small value.", "search": "Paths were searched with the potential PET-MAD (PET-MAD-S 1.6, learned from r²SCAN without spin), with D3(BJ) added. From 2 choices of reacting atoms it relaxed 180 poses with the bonds half made, tried to climb from 13 of them to saddles, and drove the bonds from 42 other starts, and found 25 paths, repeats included. One of the lowest paths was then tried in DFT. Each saddle has a negative curvature in DFT, and was followed down on both sides. A lower path, or another reaction altogether, may exist. Any barrier between the gas and the path's start wasn't searched for in DFT. Beside those counts, a second search from 24 new starts, with another learned potential, offered DFT no further path. The lowest product was also sought by a second search, from new starts. Adsorbed forms were then sought again, by 228 relaxations on PET-MAD, this time also keeping those in which a proton passes to a base. Some began on the nearby NH₂ groups, which was only tried for hydrogen halides. DFT relaxed 5 of the new forms, which gave the adsorbed complex.", "clusters": "A value “on a cluster” is the slab's in HSE06-D3(BJ), plus the named method's less HSE06-D3(BJ)'s on H23ClF2N10Si6Sn, which is cut from each structure around the reacting atoms, with H on its 14 cut bonds. A gas is its own cluster. Those runs are PySCF's, all-electron and scalar-relativistic (X2C), with density fitting and no counterpoise correction. The functionals are in x2c-TZVPPall with added diffuse functions, and the VV10 and rVV10 terms are evaluated on densities that were converged without them. Whatever the cluster leaves out, such as most of a molecule's binding by dispersion, stays the hybrid's. As a test of the cut, the change from r²SCAN+rVV10 to HSE06-D3(BJ) in the barrier differs by 0.07 eV between cluster and slab, or 2% of that value. In six steps of deposition, ωB97M-V's values on a cluster lay a mean 0.07 eV (6%) from its values on the whole slab in our DFT code, mostly binding more, and 0.19 eV (25%) for one adsorption.", "zero_point_terms": "They are harmonic, from the vibrations of 12 atoms at and around the reacting bonds, with all the others held. DFT's are from central differences of 0.03 Å, which soften the turning of an X–H, so that a free H₂'s or HF's reads up to about 200i cm⁻¹. "}, "known_errors": ["Where 17 saddles from the same search were set against experiments, mostly for small molecules on silicon and metals, r²SCAN+rVV10's energy from the gas was off by 0.38 eV on average (70% of their mean size), and too low in 16. Against seven measured activation energies of eliminations from silanes, halodisilanes and germanes in the gas, r²SCAN+rVV10 with zero-point terms was off by 0.18 eV on average (8%), and missed our mark on the changes between like reactions (0.28 eV off, or about 100% of their mean size). On those molecules ωB97M-V (7%) and CCSD(T) (5%) met our marks. The highest step of one atom's removal didn't predict the measured activation energies of eight whole etches of Si and SiO₂, and missed our mark. Three of those, all by halogens or their atoms, had a stage for which no path to a stable product was found, and the other five were off by 0.8 eV on average (about 80%). These checks, and any counts of repeated searches, are from calculations in our DFT code, another code. The quickest 26 of 28 steps that were searched afresh in both codes had the same sort of outcome, though in one a search found only a part of the path. Their r²SCAN+rVV10 barriers and other energies differed by a mean 0.018 eV (under 2%), and by at most 0.05 eV but for two reaction energies (0.13 and 0.28 eV), whose searches probably found different products. The other 2 weren't compared.", "In a random 44 steps with a whole barrier, a harder search from another seed moved that by a mean 0.04 eV (3%), and lowered no highest saddle by over 0.05 eV, but in two it found only a barrier 0.3 or 0.5 eV (5 or 48%) higher. Of eight with a partial or stray path, it lowered one by 1.05 eV (75% of those barriers' mean). Of 11 with no barrier, it gave a saddle in one. ", "Energies are electronic ones, extrapolated to no smearing, with no zero-point, thermal or entropy terms and no spin–orbit coupling. They hold for this slab and coverage, and the slab's size wasn't varied for this case.", "A lower adsorbed form may still lie nearby. ", "A surface that earlier steps prepared may not be in its lowest form. "], "doubts": ["The crystal's own narrow channels run straight through the slab, to its held back.", "Some of these results are doubtful; see the notes after them."], "reacting_bonds": {"mechanism_searched": "The reacting Sn atom gains Cl, and the N atom from which it parts gains H.", "site_and_mechanism": "directly", "bonds_to_form": ["Sn85–Cl160", "N79–H161"], "bonds_to_break": ["Cl160–H161", "Sn85–N79"]}, "outcome": "Two saddles were found on the path.", "values": [{"quantity": "barrier"}, {"quantity": "saddle's energy from the gas"}, {"quantity": "reverse barrier"}, {"quantity": "adsorption energy", "definition": "The energy of the adsorbed complex less that of the reactants apart. It's negative where the gas binds, and includes a proton's move to a base. Only places near the reacting sites were searched.", "eV": {"r²SCAN+rVV10": -1.19, "HSE06-D3(BJ)": -1.19, "rev-vdW-DF2": -1.08, "RPBE": -0.5, "ωB97M-V on a cluster": -1.08}}, {"quantity": "reaction energy", "definition": "The energy of the path's end less that of the reactants apart. It's negative where the step releases energy. The product is the minimum in which this path ends, and may not be the lowest.", "eV": {"r²SCAN+rVV10": -0.29, "HSE06-D3(BJ)": -0.17, "rev-vdW-DF2": -0.3, "RPBE": 0.06, "ωB97M-V on a cluster": -0.1}}, {"quantity": "reaction energy to the lowest product found", "definition": "The same equation's energy, to the lowest product of a separate search over sites and conformers, which a learned potential proposed and DFT relaxed. No path to that product was calculated. This case's series take this value. Its route or site: directly. In it N79 is bonded to H161, Si43 and Si67; Sn85 is bonded to F158, F157, N94, N148, N99 and Cl160; Cl160 is bonded to Sn85; H161 is bonded to N79. The lowest product also has Sn85–N148 formed, which its energy includes.", "eV": {"r²SCAN+rVV10": -1.31, "HSE06-D3(BJ)": -1.24, "rev-vdW-DF2": -1.22, "RPBE": -1.0}, "agreement": "The slab's 3 methods with dispersion agree on the sign, and span 0.09 eV, or 7% of r²SCAN+rVV10's value. RPBE, without dispersion, has the same sign as r²SCAN+rVV10."}], "notes": ["In the adsorbed complex a proton is already shared or has passed to a base, and no other bond has changed. That is the lowest state found before the highest saddle."], "states": {"about": "All of these are r²SCAN+rVV10's, unless a key names another method. An atom's number is its place in the cell, and a bonded neighbour is any atom within about 1.3 times the sum of the covalent radii, which at a saddle can be a mere contact. Energies count from the surface before the step, with any arriving gas far away. An imaginary wavenumber is from DFT's curvature along a direction that the optimiser's model gave, so its size is roughly a lower limit. Stiff vibrations are the harmonic ones above 1300 cm⁻¹, of the atoms around the reacting bonds alone. A slab's gap and edges are those of the whole thin slab at its k-points, surface states and underside included, so they aren't the material's own. Where a molecule has no bound empty level, its LUMO is a state of its box. The dipole is the whole cell's, and is positive where its positive end is on top. Bader's charges are from VASP's smooth valence density, in basins that critic2 found, and in tests lay up to 0.23 e from those of our DFT code (about 6% of Si's, and 10% of H's). ", "in_order": [{"state": "the surface before the step", "is": "a minimum", "lengths_Å": {"Sn85–N79": 2.05}, "stiff_vibrations_per_cm": [1639, 3070, 3133], "bonded_neighbours_Å": {"N79": "Si67 1.70, Si43 1.71, Sn85 2.05", "Sn85": "F157 1.99, F158 2.00, N79 2.05, N94 2.06, N99 2.15"}, "bader_charges_e": {"N79": -2.1, "Sn85": 2.41}, "gap_eV": {"r²SCAN+rVV10": 3.7, "HSE06-D3(BJ)": 4.42}, "band_edges_from_the_vacuum_eV": {"r²SCAN+rVV10": {"highest_filled": -4.71, "lowest_empty": -1.01}, "HSE06-D3(BJ)": {"highest_filled": -5.31, "lowest_empty": -0.89}}, "dipole_e_Å": 0.36}, {"state": "the arriving gas", "is": "a molecule of HCl", "lengths_Å": {"Cl160–H161": 1.28}, "stiff_vibrations_per_cm": [2979], "bonded_neighbours_Å": {"Cl160": "H161 1.28", "H161": "Cl160 1.28"}, "bader_charges_e": {"Cl160": -0.3, "H161": 0.3}, "homo_lumo_gap_eV": {"r²SCAN+rVV10": 7.79, "HSE06-D3(BJ)": 8.3}}, {"state": "the adsorbed complex", "is": "a minimum off the path, the lowest that was found before the step's heavy atoms react, which may lie at another site", "energy_eV": -1.19, "lengths_Å": {"Cl160–H161": 3.5, "H161–N150": 1.04, "Cl160–H156": 1.94}, "stiff_vibrations_per_cm": [1637, 3065, 3104, 3135], "bonded_neighbours_Å": {"N150": "H153 1.02, H161 1.04, H156 1.06, Si93 1.83", "H156": "N150 1.06", "Cl160": "none", "H161": "N150 1.04"}, "bader_charges_e": {"N150": -1.58, "H156": 0.54, "Cl160": -0.77, "H161": 0.56, "sum over the atoms from the gas": -0.21}, "gap_eV": {"r²SCAN+rVV10": 3.67, "HSE06-D3(BJ)": 4.57}, "dipole_e_Å": -0.23, "other_bonds_since_the_reactants": "N150–H161 formed"}, {"state": "the path's start", "is": "a minimum", "energy_eV": -0.59, "lengths_Å": {"Sn85–Cl160": 4.44, "N79–H161": 4.57, "Cl160–H161": 1.32, "Sn85–N79": 2.04}}, {"state": "saddle 1", "is": "a saddle", "lengths_Å": {"Sn85–Cl160": 2.54, "N79–H161": 1.81, "Cl160–H161": 1.4, "Sn85–N79": 2.19}, "angles_deg": {"H161–Cl160–Sn85": 67, "N79–Sn85–Cl160": 79, "Cl160–H161–N79": 140, "Sn85–N79–H161": 72}, "imaginary_wavenumber_per_cm": 351, "stiff_vibrations_per_cm": [1619, 1662, 3157, 3259], "bonded_neighbours_Å": {"N79": "Si67 1.74, Si43 1.78, Sn85 2.19", "Sn85": "N94 1.99, N99 2.19, N79 2.19, F158 2.00, F157 2.00, Cl160 2.54", "Cl160": "H161 1.40, Sn85 2.54", "H161": "Cl160 1.40"}, "bader_charges_e": {"N79": -2.05, "Sn85": 2.41, "Cl160": -0.44, "H161": 0.39, "sum over the atoms from the gas": -0.05}, "gap_eV": {"r²SCAN+rVV10": 3.82, "HSE06-D3(BJ)": 4.58}, "dipole_e_Å": 0.15}, {"state": "intermediate 1", "is": "a minimum", "energy_eV": -0.56, "lengths_Å": {"Sn85–Cl160": 2.44, "N79–H161": 1.03, "Cl160–H161": 3.76, "Sn85–N79": 2.63}, "stiff_vibrations_per_cm": [1633, 2806, 2986, 3337], "bonded_neighbours_Å": {"N79": "H161 1.03, Si67 1.77, Si43 1.78, Sn85 2.63", "Sn85": "F158 1.99, F157 1.99, N94 2.04, N99 2.19, N79 2.63, Cl160 2.44", "Cl160": "Sn85 2.44", "H161": "N79 1.03"}, "bader_charges_e": {"N79": -1.92, "Sn85": 2.38, "Cl160": -0.62, "H161": 0.42, "sum over the atoms from the gas": -0.21}, "gap_eV": {"r²SCAN+rVV10": 3.18, "HSE06-D3(BJ)": 4.07}, "dipole_e_Å": -0.24}, {"state": "saddle 2", "is": "a saddle", "energy_eV": -0.06, "lengths_Å": {"N79–H161": 1.02, "Cl160–H161": 3.59, "Sn85–N79": 2.48}, "angles_deg": {"H161–Cl160–Sn85": 48, "N79–Sn85–Cl160": 110, "Cl160–H161–N79": 108, "Sn85–N79–H161": 89}, "stiff_vibrations_per_cm": [1581, 3249, 3397, 3522], "bonded_neighbours_Å": {"N79": "H161 1.02, Si67 1.77, Si43 1.80, Sn85 2.48", "Cl160": "Sn85 2.45", "H161": "N79 1.02"}, "bader_charges_e": {"N79": -1.91, "Sn85": 2.36, "Cl160": -0.61, "H161": 0.44, "sum over the atoms from the gas": -0.17}, "gap_eV": {"r²SCAN+rVV10": 2.86, "HSE06-D3(BJ)": 3.74}, "dipole_e_Å": -0.28, "other_bonds_since_the_reactants": "Sn85–N100 formed"}, {"state": "the path's end", "is": "a minimum", "energy_eV": -0.29, "lengths_Å": {"Sn85–Cl160": 2.38, "N79–H161": 1.03, "Cl160–H161": 3.45, "Sn85–N79": 3.05}, "stiff_vibrations_per_cm": [1570, 3146, 3388, 3549], "bonded_neighbours_Å": {"N79": "H161 1.03, Si67 1.71, Si43 1.72", "Sn85": "F158 1.96, F157 2.00, N94 2.08, N100 2.24, Cl160 2.38", "Cl160": "Sn85 2.38", "H161": "N79 1.03"}, "bader_charges_e": {"N79": -2.05, "Sn85": 2.33, "Cl160": -0.59, "H161": 0.48, "sum over the atoms from the gas": -0.1}, "gap_eV": {"r²SCAN+rVV10": 2.4, "HSE06-D3(BJ)": 3.29}, "dipole_e_Å": -0.08, "other_bonds_since_the_reactants": "Sn85–N100 formed, and Sn85–N99 parted"}]}, "structures": {"about": "Positions in Å of the reacting groups and the atoms that hold them, with the vacuum along +z. The minima and saddles are r²SCAN+rVV10's. The slab is periodic in its plane, so two bonded atoms may be printed a cell apart.", "the path's start": "Si43 1.51 2.20 10.12; Si67 2.70 -0.24 11.52; N79 1.94 1.28 11.50; Sn85 1.61 1.88 13.42; N94 2.23 3.84 13.34; N99 -0.40 2.53 13.05; N100 4.60 2.49 12.91; F157 3.07 1.23 14.68; F158 0.60 0.93 14.86; Cl160 2.61 -0.80 16.81; H161 2.67 0.11 15.86", "saddle 1": "Si43 1.49 2.16 10.17; Si67 2.70 -0.26 11.56; N79 1.78 1.21 11.65; Sn85 1.64 2.17 13.62; N94 2.30 4.01 13.25; N99 -0.42 2.68 13.08; N100 4.58 2.52 12.90; F157 3.01 1.02 14.50; F158 1.00 2.56 15.46; Cl160 0.21 0.11 13.98; H161 0.56 0.30 12.64", "saddle 2": "Si43 1.52 2.22 10.11; Si67 2.73 -0.32 11.53; N79 1.90 1.24 11.57; Sn85 2.17 2.03 13.91; N94 2.28 3.91 13.14; N99 -0.23 2.36 13.02; N100 4.48 2.47 12.91; F157 3.45 0.57 14.42; F158 2.80 2.88 15.61; Cl160 0.70 0.76 15.39; H161 0.96 0.90 11.81", "the path's end": "Si43 1.52 2.23 10.09; Si67 2.66 -0.23 11.52; N79 2.02 1.35 11.48; Sn85 2.81 2.06 14.34; N94 2.36 3.84 13.37; N99 -0.20 2.25 12.93; N100 4.56 2.48 13.01; F157 3.76 0.34 14.67; F158 3.66 2.82 15.93; Cl160 0.97 1.21 15.59; H161 1.29 1.58 12.17"}, "notes_on_the_results": {"doubts": ["The path's start lies 0.60 eV above the adsorbed complex. No path up to it was converged, so a higher saddle may lie there."]}, "run_times": ["search for the lowest product with the learned potential PET-MAD and D3(BJ), 4 runs (159 to 161 atoms): 468 to 1,037 s each on 16 vCPUs (AMD EPYC).", "relaxations with the learned potential PET-MAD and D3(BJ) (159 atoms): 809 s on 8 vCPUs (AMD EPYC).", "search for the step's paths with the learned potential PET-MAD and D3(BJ) (161 atoms): 12,421 s on 16 vCPUs (AMD EPYC).", "starts for a second search with the learned potential PET-MAD and D3(BJ) (161 atoms): 343 s on 8 vCPUs (AMD EPYC).", "searches for saddles and their ends with a learned potential, and not DFT (161 atoms): 66 s on one shared H100.", "first guesses at the step's saddles with the learned potential PET-MAD and D3(BJ) (161 atoms): 481 s on 16 vCPUs (AMD EPYC).", "relaxations with a learned potential, and not DFT (161 atoms): 50 s on one shared H100.", "checks of the proposed structures with the learned potential PET-MAD and D3(BJ) (161 atoms): 22 s on 8 vCPUs (AMD EPYC).", "search for adsorbed complexes with the learned potential PET-MAD and D3(BJ), 2 runs (161 atoms): 872 to 1,421 s each on 16 vCPUs (AMD EPYC, Intel Xeon).", "single points of a molecule or a capped cluster in HSE06-D3(BJ), ωB97M-V, r²SCAN+rVV10, in a triple-zeta basis, in PySCF, 6 runs (41 to 43 atoms): 383 to 693 s each on 32 vCPUs (AMD EPYC, Intel Xeon).", "single points of a molecule or a capped cluster in HSE06-D3(BJ), ωB97M-V, r²SCAN+rVV10, in a triple-zeta basis, in PySCF (2 atoms): 6 s on 8 vCPUs (AMD EPYC)."]}